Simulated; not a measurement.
{"formula": "RbMnHP3O10", "space_group": "C2/c", "property": "magnetic ground state among collinear orders", "method": {"name": "r²SCAN+U (U = 1.7 eV on Mn)", "program": "dft", "known_error": "On oxides and halides with a U in our tests, it told rightly whether a magnet has a net moment or is an antiferromagnet in 158 of 184, missed measured ordered moments by 0.3 μB on average, and gave an order to 10 of 11 that really have none. Its competing phases and elements may have used one too. Put on one zero, their energies agreed within 0.13 meV per atom in nine of ten, but about one magnetic run in fifty ended in another state."}, "notes": ["The moments are spins alone, and a site's is that within a sphere whose radius is about 0.4 of its atom's shortest bond.", "A label such as O1 counts that element's sites, in the structure's order.", "In our tests on oxides, the gap in r²SCAN with a U missed measured ones by 0.5 eV on average, and was about as often too wide as too narrow."], "caution": "Some of these results are doubtful; see the notes after them.", "values": {"magnetic_order": "ferromagnetic", "kind_of_order_is_decided_in_this_method": false, "net_moment_μB_per_formula_unit": 4.0, "magnetisation_T": 0.21, "site_moments_μB": {"Mn": 3.37, "O1": 0.04}, "list_of_orders": [{"order": "spins opposed in none of the Mn–Mn pairs at 6.19 Å, all at 6.33 Å and all at 7.41 Å", "energy_meV_per_magnetic_atom": -0.8}, {"order": "parallel spins", "energy_meV_per_magnetic_atom": 0}, {"order": "spins opposed in half of the Mn–Mn pairs at 6.19 Å, half at 6.33 Å and all at 7.41 Å", "energy_meV_per_magnetic_atom": 2.7}, {"order": "spins opposed in half of the Mn–Mn pairs at 6.19 Å, half at 6.33 Å and none at 7.41 Å", "energy_meV_per_magnetic_atom": 2.8}, {"order": "spins opposed in all of the Mn–Mn pairs at 6.19 Å, all at 6.33 Å and none at 7.41 Å", "energy_meV_per_magnetic_atom": 5.5}]}, "structure": {"cell": {"a": 12.243, "b": 8.357, "c": 9.127, "beta": 109.05}, "sites": [["Rb", "4e", 0, 0.0572, 0.25], ["Mn", "4c", 0.25, 0.25, 0], ["H", "4d", 0.25, 0.25, 0.5], ["P", "4e", 0, 0.6292, 0.25], ["P", "8f", 0.2067, 0.4368, 0.2942], ["O", "8f", 0.066, 0.2801, 0.892], ["O", "8f", 0.0839, 0.488, 0.6984], ["O", "8f", 0.179, 0.2995, 0.3855], ["O", "8f", 0.2168, 0.0662, 0.1047], ["O", "8f", 0.2383, 0.1122, 0.8247]], "relaxed_in": "r²SCAN+U (U = 1.7 eV on Mn)", "starting_structure": "a calculated one from the Materials Project"}, "ground_state": {"method": "r²SCAN+U", "program": "dft", "energy_above_hull_meV_per_atom": 0}, "notes_on_the_results": {"notes": ["By their coarse meshes of k-points, the list's energies can be several meV off.", "The magnetic order is undecided, since the lowest states are too close to rank with confidence. One of them has opposed spins and no net moment, and the values are for another.", "No state is clearly lower than this one, of those found from seven collinear starts. The list's distances and energies, per Mn, are from rougher runs with fewer k-points, on the structure relaxed from parallel spins. With the full k-points, and relaxed only where that promised a gain, the best other state lies 0.8 meV per Mn lower. That is so slight that parallel spins are shown by convention. In the rougher runs, an opposed order at +2.8 meV per Mn has a gap in r²SCAN+U that is 0.39 eV wider than parallel spins'. The list leaves out further states, from +4.3 up.", "The electrons with a U may settle in several states, and this is the lowest that a search found in this cell."]}}